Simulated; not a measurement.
{"formula": "LaNbSn", "space_group": "P4/nmm", "property": "orbital make-up of the electronic states", "method": {"name": "r²SCAN, with Löwdin's projections of the states", "program": "our DFT code", "known_error": "In our tests on 61 crystals, our DFT code and VASP agreed within 0.05 eV on a centre and 1 point on a share nine times in ten, but another choice of orbitals often changes a share by 10 to 60% of itself, and typically moves a centre by 0.1 eV, or by 0.3 for an early metal's d and 0.7 for a metal's p."}, "notes": ["Our DFT code projects the states on free atoms' orbitals, made orthogonal by Löwdin's method, and our own script averages over energy, so counts and shares are approximate.", "A shell's centre is the mean energy of the middle 80% of its filled states, over all its element's atoms, and its marks are the means around their 10% and 90% points. Its count includes its share of the bonds, so a formally empty shell has one too.", "Energies are from the Fermi level, and states are counted down to −12 eV, or −17 for La 5d, Nb 4d, Sn 5s and Sn 5p. A shell may have gaps between its marks, so its centre is a mean and needn't be a level. Weight in a distant band can pull a mark far out, and the centre too.", "Densities of states are of both spins, and are converged to about 5%, except beside narrow peaks and in dips. Those at the Fermi level are averaged over about 0.1 eV, so beside a steep edge they take in its tail.", "The rest of the states lies in shells that aren't named, such as most elements' outer s, or in no orbital, as between the atoms. Most metals' empty p shells aren't projected on, so their neighbours' counts and shares take in part of that weight.", "The d shell of La is wide enough to take in part of the neighbours' states, so its weight in the filled states and at the Fermi level can be too high.", "The f shell of La is empty in the free atom, so its count is mixed in from other states, and its weight in the filled states and at the Fermi level depends much on the projection.", "These states are calculated without spin–orbit coupling, which would split Sn 5p.", "The remaining notes are on the crystal's structure and ground state.", "r²SCAN can give a metal moments that are too large, or that the real one lacks, and can choose the wrong order."], "values": {"filled_shells": {"La 5d": {"electrons_per_atom": 2.2, "centre_eV": -1.49, "lower_mark_eV": -5.2, "upper_mark_eV": -0.3}, "La 4f": {"electrons_per_atom": 0.1, "centre_eV": -1.08, "lower_mark_eV": -3.5, "upper_mark_eV": -0.2}, "Nb 4d": {"electrons_per_atom": 4.2, "centre_eV": -1.38, "lower_mark_eV": -3.7, "upper_mark_eV": -0.4}, "Sn 5s": {"electrons_per_atom": 1.3, "centre_eV": -7.33, "lower_mark_eV": -7.9, "upper_mark_eV": -5.6}, "Sn 5p": {"electrons_per_atom": 2.9, "centre_eV": -2.03, "lower_mark_eV": -3.4, "upper_mark_eV": -0.6}}, "states_at_the_fermi_level_per_eV_per_atom": 0.44, "mean_states_per_eV_per_atom_in_ranges_from_the_fermi_level": {"−1.5 to 0 eV": 1.08, "−0.3 to 0 eV": 0.79, "0 to 0.3 eV": 0.34, "0 to 1.5 eV": 0.69}, "shares_at_the_fermi_level_percent": {"Nb 4d": 44, "La 5d": 33, "Sn 5p": 14, "La 4f": 3, "the rest": 6}, "states_at_the_fermi_level_per_eV_per_atom_of_its_element": {"La 5d": 0.43, "La 4f": 0.045, "Nb 4d": 0.58, "Sn 5s": 0.004, "Sn 5p": 0.18}}, "structure": {"origin_choice": 2, "cell": {"a": 4.28, "c": 8.769}, "sites": [["La", "2c", 0.25, 0.25, 0.3538], ["Nb", "2a", 0.75, 0.25, 0], ["Sn", "2c", 0.25, 0.25, 0.7729]], "relaxed_in": "r²SCAN", "starting_structure": "a calculated one from the Alexandria database"}, "ground_state": {"method": "r²SCAN", "program": "our DFT code", "energy_above_hull_meV_per_atom": 145, "magnetic_order": "ferromagnetic"}, "notes_on_the_results": {"notes": ["Within 1.5 eV of the Fermi level the density of states, per eV and atom and averaged over about 0.1 eV, is highest (1.53) at −0.80 eV. It stays above half of that from −1.13 to −0.12 eV. Within 1.5 eV of the Fermi level it is lowest (0.33) at +0.15 eV."]}, "run_times": {"this_property": ["Our DFT code, r²SCAN single point with density of states (6 atoms, 256 k-points, 1,800-point k-mesh for the density of states, spin-polarised): 28 s on 16 vCPUs (Intel Xeon)."]}}